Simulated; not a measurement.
{"formula": "C16H6O8Pb2", "space_group": "C2/m", "property": "point defect", "of": {"defect": "Cl on O's site", "site": ["O", "8j", 0.2047, 0.1908, 0.7917]}, "method": {"name": "DD-RSH-CAM supercell at one k-point, with the atoms held where r²SCAN+rVV10 left them after a search in PBEsol, and corrected for its size", "program": "VASP 6.6.1, with our DFT code for the band gap and the permittivities, and pydefect 0.10.1 for the correction", "known_error": "Seventeen donors' levels were 0.19 eV from measured ones on average, but the six deeper than 0.1 eV were 0.4 off and the worst 1.7."}, "notes": ["Charges from +1 to −1 were calculated, in a supercell of 96 atoms whose images lie 9.5 Å apart. There, at one mean-value k-point, away from Γ, VASP relaxed eleven defect structures with PBEsol, and then, with r²SCAN+rVV10, the best at each charge that the defect held. A relaxation stops, often at its first step in the second functional, once it is predicted to gain under 4 meV more in the first or 8 meV in the second, and that gain is counted. One that runs out of steps may have up to 50 meV left. The size correction (after Kumagai and Oba) uses a static permittivity of 5.8 to 9.5 by axis. Of two sites it is on the one that is lowest at a charge of +1, by 0.24 eV in PBEsol. Its other charges were started only there, and on another site its levels may differ.", "VASP then ran DD-RSH-CAM on three of the defect's structures and on the perfect cell, with the atoms held. Those are the states that were stable in r²SCAN or might become so, and the hybrid hasn't tested any other charge. The valence-band top is the perfect cell's highest level, moved by r²SCAN's step from its k-point to the true top, and the gap of 4.2 eV is DD-RSH-CAM's by our DFT code. These values leave out spin–orbit coupling, which hardly changes the ground state's gap. DD-RSH-CAM's share of exact exchange falls from 100% at short range to 27% at long range, which is the inverse of the crystal's electronic permittivity, and is half way between at 0.4 Å.", "Only the nearest neighbours are listed, so longer bonds may be left out.", "In our tests on nine oxides of Zn, Cd or main-group metals, DD-RSH-CAM's gap was always wider than the measured one, by 0.7 eV on average. So this gap may be too wide, and levels may lie nearer one edge or both than is given.", "The remaining notes are on the crystal's structure and ground state.", "The gap in r²SCAN+rVV10 is typically 20 to 30% too narrow, by our tests."], "caution": "Some of these results are doubtful; see the notes after them.", "structure": {"cell": {"a": 9.13, "b": 18.686, "c": 4.608, "beta": 117.89}, "sites": [["Pb", "4g", 0, 0.2254, 0], ["H", "4i", 0.113, 0, 0.396], ["H", "8j", 0.0911, 0.3847, 0.7246], ["C", "4i", 0.1986, 0, 0.6556], ["C", "4i", 0.4344, 0, 0.3263], ["C", "8j", 0.1305, 0.4361, 0.8449], ["C", "8j", 0.1889, 0.1323, 0.6407], ["C", "8j", 0.2466, 0.4358, 0.1757], ["O", "8j", 0.1202, 0.1274, 0.3308], ["O", "8j", 0.2047, 0.1908, 0.7917]], "relaxed_in": "r²SCAN+rVV10", "starting_structure": "a measured one from the Crystallography Open Database"}, "values": {"host_band_gap_eV": 4.16, "stable_charges": [1, 0], "transition_levels": [{"charges": "+1/0", "above_valence_band_eV": 2.72, "below_conduction_band_eV": 1.44}]}, "ground_state": {"method": "r²SCAN+rVV10", "program": "our DFT code", "energy_above_hull_meV_per_atom": 172, "magnetic_order": "none"}, "notes_on_the_results": {"notes": ["As the Fermi level rises through the gap, the defect's charge goes from +1 to 0. (+1/0) lies 2.72 eV above the valence-band top and 1.44 eV below the conduction-band bottom. No negative state was found to be stable in the gap (though the crossing (0/−1) lies only 0.14 eV inside the conduction band).", "Counting from the valence-band top, the study from r²SCAN+rVV10's energies, in HSE06's gap of 3.3 eV, has (+1/0) at 2.08 eV. That puts (+1/0) 1.17 eV below HSE06's conduction-band bottom.", "At a charge of +1, it has 1 C at 1.76 Å, where O had 1 C at 1.27 Å, and lies 0.3 Å off the site. At a charge of 0, with one unpaired electron and 66% of the atoms' spin on four C and one O, it has 1 C at 1.78 Å, where O had 1 C at 1.27 Å, and lies 0.3 Å off the site.", "At a charge of −1, DD-RSH-CAM leaves a force of 1.3 eV/Å, net of any in the perfect cell, on an atom of a localised state that misses being stable by 0.14 eV, so that state might gain up to some tenths of an eV by relaxing.", "At a charge of −1 the extra electrons spread widely from each of the search's usual starting structures that settled in PBEsol, whose conduction band lies too low. So three distorted starting structures were relaxed again at a k-point where that band lies 0.08 eV higher. None gave a settled structure with those electrons localised in the gap. A DX centre isn't ruled out."]}, "run_times": {"this_property": ["Our DFT code, r²SCAN DFPT permittivity and Born charges with their ground state (32 atoms, 54 k-points, further k-points of its own for the field's response): 42 s on 16 vCPUs (Intel Xeon).", "Our DFT code, RPA@r²SCAN dielectric matrix at one q-point with its ground state (32 atoms, 3 k-points, 1,449 empty bands, 150 eV screening cutoff): 60 s on 16 vCPUs (Intel Xeon).", "Our DFT code, DD-RSH-CAM single point (32 atoms, 36 k-points): 2.8 min on 16 vCPUs (Intel Xeon).", "Our DFT code, DD-RSH-CAM's screened stand-in single point with band energies (32 atoms, 36 k-points, bands at 1 k-point): 2.9 min on 16 vCPUs (Intel Xeon).", "Our DFT code, r²SCAN single point (32 atoms, 36 k-points): 16 s on 4 vCPUs (AMD EPYC).", "Our DFT code, r²SCAN single point (32 atoms, 120 k-points): 10 s on 16 vCPUs (AMD EPYC).", "Our DFT code, r²SCAN single point with band energies, 3 runs (32 atoms, 36 k-points): from 9 s (bands at 33 k-points) to 14 s (bands at 99 k-points) on 16 vCPUs (AMD EPYC), summing to 32 s.", "Our DFT code, HSE06 single point with band energies (32 atoms, 36 k-points, bands at 1 k-point): 2.1 min on 16 vCPUs (AMD EPYC).", "Our DFT code, r²SCAN single point with band energies (32 atoms, 63 k-points, bands at 4 k-points): 6 s on 16 vCPUs (AMD EPYC).", "Our DFT code, r²SCAN DFPT Γ-point phonons, permittivity and Born charges with their ground state (32 atoms, 54 k-points, further k-points of its own for the field's response): 73 s on 16 vCPUs (AMD EPYC).", "pydefect, finite-size charge corrections, 12 runs: 2 to 3 s each on 4 vCPUs, summing to 27 s.", "Its runs, timed or not, include those on the perfect crystal, and the semilocal search for the defect's structures."]}}